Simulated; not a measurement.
{"formula": "Ru5Al6Ge", "space_group": "Immm", "property": "Bader charges", "method": {"name": "r²SCAN, with Bader's analysis of the density", "program": "our DFT code", "known_error": "In our tests on over 100 crystals, our DFT code's and VASP's mean charges of an element differed by 0.01 e in the median, and by about 0.3 e at most, in perchlorates, where our DFT code's match a calculation with all the electrons."}, "notes": ["Sites are numbered by element in the order of the structure's list, and are given only where an element's atoms differ by 0.05 e or more.", "A Bader charge is not an oxidation state: in a salt it's usually smaller, and in an alloy it also counts how the atoms share the space.", "Our own script averages the atoms' charges, and gives any maximum of the density on a bond between two like atoms of a non-metal or metalloid to those atoms.", "Electrons between the atoms, as in an electride, count as an atom's unless the density has a maximum there."], "structure": {"cell": {"a": 4.215, "b": 6.208, "c": 12.403}, "sites": [["Ru", "2a", 0, 0, 0], ["Ru", "4i", 0, 0, 0.3517], ["Ru", "4j", 0.5, 0, 0.1719], ["Al", "4h", 0, 0.2848, 0.5], ["Al", "8l", 0, 0.232, 0.1744], ["Ge", "2d", 0.5, 0, 0.5]], "relaxed_in": "r²SCAN", "starting_structure": "a calculated one from the Alexandria database"}, "values": {"mean_charges_e": {"Ru": -2.28, "Al": 2.04, "Ge": -0.81}, "charges_of_unlike_sites_e": {"Ru1": -2.5, "Ru2": -1.85, "Ru3": -2.61}, "mean_basin_volumes_Å3": {"Ru": 22.6, "Al": 5.2, "Ge": 18.3}}, "ground_state": {"method": "r²SCAN", "program": "our DFT code", "energy_above_hull_meV_per_atom": 62, "magnetic_order": "none"}, "run_times": {"this_property": ["Our DFT code, r²SCAN single point with Bader charges (12 atoms, 540 k-points): 38 s on 4 vCPUs (AMD EPYC)."]}}